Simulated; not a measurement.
{"formula": "Sr2PtIn6", "space_group": "P-3m1", "property": "Bader charges", "method": {"name": "r²SCAN, with Bader's analysis of the density", "program": "our DFT code", "known_error": "In our tests on over 100 crystals, our DFT code's and VASP's mean charges of an element differed by 0.01 e in the median, and by about 0.3 e at most, in perchlorates, where our DFT code's match a calculation with all the electrons."}, "notes": ["A Bader charge is not an oxidation state: in a salt it's usually smaller, and in an alloy it also counts how the atoms share the space.", "Our own script averages the atoms' charges, and gives any maximum of the density on a bond between two like atoms of a non-metal or metalloid to those atoms.", "Electrons between the atoms, as in an electride, count as an atom's unless the density has a maximum there.", "The values leave out spin–orbit coupling."], "structure": {"cell": {"a": 6.587, "c": 6.276}, "sites": [["Sr", "2d", "1/3", "2/3", 0.1617], ["Pt", "1a", 0, 0, 0], ["In", "6i", 0.1715, 0.8285, 0.6873]], "relaxed_in": "r²SCAN", "starting_structure": "a calculated one from the Alexandria database"}, "values": {"mean_charges_e": {"Sr": 1.33, "Pt": -1.29, "In": -0.23}, "mean_basin_volumes_Å3": {"Sr": 20.4, "Pt": 28.2, "In": 27.8}}, "ground_state": {"method": "r²SCAN", "program": "our DFT code", "energy_above_hull_meV_per_atom": 90, "magnetic_order": "none"}, "run_times": {"this_property": ["Our DFT code, r²SCAN single point with Bader charges (9 atoms, 486 k-points): 67 s on 4 vCPUs (Intel Xeon)."]}}